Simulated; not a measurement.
{"formula": "Mg5Au3", "space_group": "P6_3/mcm", "property": "electric field gradients and quadrupole couplings", "method": {"name": "r²SCAN", "program": "dft", "known_error": "In our tests on 74 crystals, 83 quadrupole couplings of various elements lay typically 10% from the measured ones, and within 25% four times in five, though small ones can be far off."}, "notes": ["Spin–orbit coupling is left out, which can move the gradients at and beside Au. In our tests it moved some heavy elements' by next to nothing, and Bi's in Bi₂Se₃ by over half."], "caution": "Some of these results are doubtful; see the notes after them.", "values": {"sites": null}, "structure": {"cell": {"a": 7.958, "c": 5.599}, "sites": [["Mg", "4d", "1/3", "2/3", 0], ["Mg", "6g", 0.2581, 0, 0.25], ["Au", "6g", 0.6137, 0, 0.25]], "relaxed_in": "r²SCAN", "starting_structure": "a calculated one from the Alexandria database"}, "ground_state": {"method": "r²SCAN", "program": "dft", "energy_above_hull_meV_per_atom": 0, "magnetic_order": "none"}, "notes_on_the_results": {"notes": ["The gradients are for atoms at rest. Vzz is the tensor's principal value of largest size, in 10²¹ V/m², and η its asymmetry. C_Q is the size of eQVzz/h, for ¹⁹⁷Au, which has spin 3/2 and Q = +547 mb (Stone, IAEA, INDC(NDS)-0833, 2021). A site's number counts its element's sites in the structure's order. None is given as a value, since a gradient at Au didn't settle.", "The gradient at Au didn't settle, since its Vzz of about +6.43 changes by 1.70 on a coarser mesh of k-points.", "Vzz at other sites: Mg1 −0.55, Mg2 −1.56.", "At another element's site that isn't called unsure, a coarser mesh of k-points may change the gradient by up to a quarter, or by 0.04 × 10²¹ V/m² where it is small."]}, "run_times": {"this_property": ["r²SCAN single point with electric field gradients (16 atoms, 768 k-points, 800 eV cutoff): 44 s on 16 vCPUs (Intel Xeon).", "r²SCAN single point with electric field gradients (16 atoms, 441 k-points, 800 eV cutoff): 1.7 min on 4 vCPUs (Intel Xeon).", "Together these used 19 vCPU-minutes."]}}